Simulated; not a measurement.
{"formula": "La6SbP2Se3", "space_group": "C2/m", "property": "surface energy and work function", "of": {"face": "(0 0 1)", "terminations": ["Sb, with La at 0.85 Å beneath it as cut", "La, with Se at 0.56 Å beneath it as cut"]}, "method": {"name": "r²SCAN+rVV10 on a slab", "program": "dft", "known_error": "In our r²SCAN tests, work functions were 0.2 eV too low on average and up to 0.7 (37 faces of 16 crystals), and five elements' mean surface energies within 21% of measurement; compounds' are untested."}, "notes": ["The surface stress is rough: in our test on one face of a metal, it went from 0.8 to 1.9 N/m with the mesh and the thickness.", "The slab's two sides differ, so its energy and stress are their means, and any pair of numbers is in the order of the terminations.", "The slab is bare and stoichiometric. A learned potential (PET-OMat) chose its cut and starting positions, from which r²SCAN+rVV10 relaxed it, with its middle held. A reconstruction may have been missed, and no other thickness was tried.", "The values leave out spin–orbit coupling."], "values": {"mean_surface_energy_J_per_m2": 1.36, "work_function_eV": [4.49, 3.01], "mean_tensile_surface_stress_averaged_over_directions_N_per_m": 0.8, "outer_atoms_move_out_from_slab_middle_A": [{"Sb": 0.21}, {"La": -0.24}]}, "structure": {"cell": {"a": 18.956, "b": 4.334, "c": 8.731, "beta": 103.24}, "sites": [["La", "4i", 0.1709, 0, 0.1004], ["La", "4i", 0.1711, 0, 0.5747], ["La", "4i", 0.4941, 0, 0.7384], ["Sb", "2a", 0, 0, 0], ["P", "4i", 0.332, 0, 0.6646], ["Se", "2c", 0, 0, 0.5], ["Se", "4i", 0.3359, 0, 0.1667]], "relaxed_in": "r²SCAN+rVV10", "starting_structure": "a calculated one from the Alexandria database", "slab": {"atoms": 24, "thickness_A": 17.0, "surface_cell": {"a": 4.33, "b": 9.72, "gamma": 77.1}}}, "ground_state": {"method": "r²SCAN+rVV10", "program": "dft", "energy_above_hull_meV_per_atom": 23, "magnetic_order": "none"}, "notes_on_the_results": {"notes": ["The cut breaks 9.7 La–Se (3.16 Å) and 7.3 La–Sb (3.13 to 3.16 Å) bonds per nm², for the two new faces together.", "Another cut of this face gives 1.23 J/m²."]}, "run_times": {"this_property": ["The learned potential PET-OMat, first guess at the structure, which DFT may not use (12 atoms): 10 s on 4 vCPUs (Intel Xeon).", "The learned potential PET-OMat, screening and relaxations of candidate slabs, 3 runs (at most 112 atoms): from 33 s (1 face) to 3.9 min (17 faces) on 16 vCPUs, summing to 5.0 min.", "r²SCAN+rVV10 relaxation in a fixed cell, 4 runs (cell with vacuum): from 42 s (24 atoms, 45 k-points, 4 steps) to 2.1 min (24 atoms, 36 k-points, 6 steps) on 16 vCPUs, summing to 5.8 min.", "r²SCAN+rVV10 single point, 8 runs: from 39 s (12 atoms, 728 k-points) to 2.7 min (48 atoms, 42 k-points, cell with vacuum) on 16 vCPUs (AMD EPYC), summing to 11 min.", "Together these used 5.7 vCPU-hours.", "These runs were for 4 cuts of its faces together."]}}